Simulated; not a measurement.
{"formula": "V2Mo8Al", "space_group": "C2/m", "property": "Bader charges", "method": {"name": "r²SCAN, with Bader's analysis of the density", "program": "our DFT code", "known_error": "In our tests on over 100 crystals, our DFT code's and VASP's mean charges of an element differed by 0.01 e in the median, and by about 0.3 e at most, in perchlorates, where our DFT code's match a calculation with all the electrons."}, "notes": ["Sites are numbered by element in the order of the structure's list, and are given only where an element's atoms differ by 0.05 e or more.", "A Bader charge is not an oxidation state: in a salt it's usually smaller, and in an alloy it also counts how the atoms share the space.", "Our own script averages the atoms' charges, and gives any maximum of the density on a bond between two like atoms of a non-metal or metalloid to those atoms.", "Electrons between the atoms, as in an electride, count as an atom's unless the density has a maximum there."], "values": {"mean_charges_e": {"V": 0.73, "Mo": -0.3, "Al": 0.93}, "charges_of_unlike_sites_e": {"Mo1": -0.28, "Mo2": -0.23, "Mo3": -0.54, "Mo4": -0.13}, "mean_basin_volumes_Å3": {"V": 10.8, "Mo": 16.8, "Al": 9.7}}, "structure": {"cell": {"a": 12.917, "b": 4.376, "c": 6.787, "beta": 120.28}, "sites": [["V", "4i", 0.2694, 0, 0.362], ["Mo", "4i", 0.0924, 0, 0.4631], ["Mo", "4i", 0.1843, 0, 0.9094], ["Mo", "4i", 0.3588, 0, 0.8072], ["Mo", "4i", 0.4578, 0, 0.2674], ["Al", "2a", 0, 0, 0]], "relaxed_in": "r²SCAN", "starting_structure": "a calculated one from the Alexandria database"}, "ground_state": {"method": "r²SCAN", "program": "our DFT code", "energy_above_hull_meV_per_atom": 67, "magnetic_order": "none"}, "run_times": {"this_property": ["Our DFT code, r²SCAN single point with Bader charges (11 atoms, 576 k-points): 22 s on 16 vCPUs (AMD EPYC)."]}}